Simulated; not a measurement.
{"material": "amorphous Sb₂₇As₁₇Si₁₂Se₄₄", "nominal_atomic_percent": {"As": 17.0, "Sb": 27.0, "Se": 44.0, "Si": 12.0}, "how_its_cells_were_made": "A learned potential (a NEP) cooled 6 melts of about 100 atoms (starting temperature 1200 K) at 0.7 K/ps, under 0.3 GPa, and another, PET-MAD, annealed them. VASP, in r²SCAN+rVV10 without spin, then relaxed each glass's atoms and volume at 0 K. The melts were cooled under a load, which was chosen to bring six trial glasses near their measured densities. So fast a quench leaves more disorder than a real glass has, and the composition may really crystallise or unmix.", "cell": "Number 1 of 6. One cell's values scatter about the glass's.", "atoms_in_the_cell": {"As": 17, "Sb": 27, "Se": 44, "Si": 12}, "structure": {"method": "A learned potential's quench, last relaxed in r²SCAN+rVV10 by our DFT code.", "cubic_cell_side_angstrom": 14.418, "positions_angstrom": {"As": [[8.31, 4.71, 8.43], [13.13, 6.66, 7.91], [11.74, 2.78, 4.05], [3.64, 7.92, 12.54], [10.94, 4.76, 5.29], [13.12, 5.97, 5.58], [6.77, 7.14, 14.0], [10.22, 3.57, 7.33], [13.37, 5.88, 13.88], [8.73, 10.65, 13.34], [6.15, 8.13, 10.3], [4.62, 3.34, 4.65], [11.76, 9.52, 0.45], [7.72, 11.4, 11.23], [7.58, 5.32, 4.36], [1.15, 1.61, 12.82], [5.5, 6.42, 11.94]], "Sb": [[6.31, 13.35, 7.07], [0.23, 10.33, 9.48], [8.85, 7.73, 4.63], [2.9, 7.02, 0.56], [9.46, 13.71, 2.34], [3.71, 1.3, 11.87], [5.32, 10.28, 11.71], [1.82, 6.7, 10.93], [13.24, 5.1, 2.06], [10.81, 12.3, 0.09], [10.85, 0.85, 5.73], [1.47, 5.09, 13.34], [9.25, 10.19, 9.34], [0.73, 4.38, 6.19], [2.47, 4.93, 3.98], [7.47, 14.07, 10.52], [5.48, 6.9, 3.67], [12.28, 4.33, 8.88], [1.17, 3.26, 2.07], [7.02, 1.94, 13.73], [10.23, 3.12, 11.51], [9.34, 6.43, 14.37], [6.41, 9.78, 14.35], [5.3, 5.53, 1.12], [14.17, 8.27, 0.32], [10.48, 8.66, 12.55], [1.28, 2.17, 8.84]], "Se": [[9.94, 8.46, 1.59], [6.98, 2.67, 8.55], [4.92, 5.55, 7.32], [7.79, 1.28, 4.85], [4.4, 13.3, 12.79], [12.01, 9.78, 4.33], [13.26, 1.03, 6.99], [1.55, 14.09, 9.65], [6.88, 13.79, 1.57], [8.84, 11.89, 4.2], [11.09, 5.47, 10.86], [11.13, 8.0, 7.66], [8.02, 4.06, 12.44], [4.55, 2.88, 13.77], [3.49, 9.18, 5.88], [4.55, 11.98, 3.49], [11.35, 11.71, 7.18], [1.09, 11.26, 3.69], [2.9, 12.54, 6.81], [11.78, 2.91, 13.59], [0.69, 12.11, 12.55], [11.28, 10.73, 10.75], [8.65, 13.56, 8.28], [7.86, 2.9, 1.55], [3.36, 3.57, 9.78], [12.83, 14.18, 0.63], [2.81, 9.82, 9.54], [0.08, 9.49, 6.98], [4.52, 1.68, 2.96], [2.12, 13.93, 1.17], [7.49, 7.99, 6.89], [8.55, 7.87, 10.52], [9.62, 14.4, 13.24], [7.05, 8.9, 3.16], [12.51, 14.32, 11.21], [14.21, 8.33, 11.14], [3.85, 1.98, 6.54], [0.62, 1.27, 3.66], [14.34, 7.37, 2.76], [2.89, 10.58, 0.43], [12.08, 13.55, 4.01], [6.02, 10.87, 8.05], [0.15, 2.98, 11.07], [5.19, 14.22, 9.26]], "Si": [[11.8, 0.65, 13.3], [13.8, 2.36, 5.22], [7.13, 5.77, 6.64], [2.67, 11.99, 2.21], [6.81, 1.3, 2.85], [12.28, 9.71, 6.6], [4.87, 3.39, 8.06], [2.54, 12.57, 13.79], [3.8, 10.61, 7.65], [10.99, 11.77, 4.9], [0.34, 14.18, 11.59], [2.99, 11.2, 4.94]]}}, "density": {"method": "The volume that VASP's r²SCAN+rVV10 gave after the learned potential's quench.", "known_error": "It was about 4% under the measured density in 32 chalcogenide glasses and films.", "g_per_cm3": 4.64}, "thermal_conductivity": {"method": "Calculated by the harmonic theory of Allen and Feldman, in r²SCAN+rVV10 without spin, by our plane-wave PAW DFT code. That relaxed the cell's atoms again at its volume, to 0.003 eV/Å, and found its force constants by perturbation theory, at 300 eV and Γ. They were interpolated to 4×4×4 wavevectors, with the long-ranged forces of the Born charges. A mode's diffusivity sums its couplings to the others by the heat flux, and we gave that sum's delta function a Gaussian's standard deviation of 0.41 meV, which is four spacings of the lower half of the modes. The modes have Bose–Einstein statistics, and the structure is frozen at every temperature. Anharmonicity, the long free paths of sound waves, any electrons' heat and a film's interfaces are left out.", "known_error": "It usually reads low, and it failed its check on changes. For about 35 chalcogenide glasses and films at room temperature, it gave a median of about 0.75 of the measured value, and 0.6 to 1.15 for eight in ten. Most bulk selenides read about 0.7, as did Ge₂Sb₂Te₅, the best-measured film, while one laboratory's films and two Te-rich glasses mostly read high. It followed the changes among bulk Ge–Ga–Se glasses, but among like tellurides it did worse than assuming none. Other temperatures are unchecked, and many such glasses soften or crystallise below 600 K.", "at_300_k_w_per_m_k": 0.141, "along_x_y_and_z_at_300_k_w_per_m_k": [0.145, 0.127, 0.152], "by_temperature_w_per_m_k": {"100 K": 0.129, "150 K": 0.136, "200 K": 0.139, "250 K": 0.14, "300 K": 0.141, "400 K": 0.142, "500 K": 0.143, "600 K": 0.143}}, "dielectric_response": {"method": "Perturbation theory in r²SCAN+rVV10 by our DFT code, on one shifted k-point, with the ions' part from the harmonic modes at Γ. One soft mode can dominate that part in a cell.", "known_error": "These weren't checked against measurements, and defect levels in a quenched cell's gap can inflate them. In 99 chalcogenide cells the electronic constant was a median 6% above that of a method in VASP, and the static one 9%. In this cell, the program warned that the k-points may be too few for this response.", "electronic_dielectric_constant": 9.64, "static_dielectric_constant": 15.5, "mean_born_charges_e": {"As": -0.14, "Sb": 1.74, "Se": -1.67, "Si": 2.4}}, "run_times": ["r²SCAN+rVV10 relaxation, perturbation theory with a field and Allen–Feldman sums in our DFT code (100 atoms): 1,142 s on 16 vCPUs (AMD EPYC)."]}